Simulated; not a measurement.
{"formula": "C7H3Li2NO4", "space_group": "C2/c", "property": "effective masses", "method": {"name": "r²SCAN+rVV10 without spin–orbit coupling or phonons, as the bare bands' conductivity masses, averaged over each edge's carriers at 300 K", "program": "The DFT code and BoltzTraP2 26.3.1"}, "notes": ["A carrier's mass is the harmonic mean over directions.", "The distance to the next band is the least at one k-point, among the states within 0.1 eV of the edge.", "A density-of-states mass gives the effective density of states at 300 K, and can lie under the conductivity mass where a band isn't parabolic.", "Values are capped at 50 mₑ. A heavier mass is only rough, and the interpolation's noise can make it far too light.", "Coordinates of k are in the reciprocal axes of the conventional cell.", "The remaining notes are on the crystal's structure and ground state.", "The gap in r²SCAN+rVV10 is typically 20 to 30% too narrow, by our tests."], "caution": "Some of these results are doubtful; see the notes after them.", "structure": {"cell": {"a": 12.095, "b": 11.035, "c": 11.154, "beta": 108.84}, "sites": [["Li", "8f", 0.0181, 0.0639, 0.3762], ["Li", "8f", 0.1486, 0.3052, 0.4639], ["C", "8f", 0.0435, 0.2016, 0.9681], ["C", "8f", 0.1037, 0.3014, 0.9215], ["C", "8f", 0.1092, 0.418, 0.9701], ["C", "8f", 0.1585, 0.2788, 0.8315], ["C", "8f", 0.2086, 0.1472, 0.288], ["C", "8f", 0.2186, 0.4863, 0.851], ["C", "8f", 0.2204, 0.3719, 0.7985], ["O", "8f", 0.0076, 0.2287, 0.4524], ["O", "8f", 0.0498, 0.0971, 0.9291], ["O", "8f", 0.1226, 0.0789, 0.2738], ["O", "8f", 0.2399, 0.2308, 0.3696], ["N", "8f", 0.1616, 0.4892, 0.4327], ["H", "8f", 0.0698, 0.4364, 0.0428], ["H", "8f", 0.1546, 0.1886, 0.7915], ["H", "8f", 0.2355, 0.0613, 0.6743]], "relaxed_in": "r²SCAN+rVV10", "starting_structure": "a measured one from the Crystallography Open Database"}, "values": {"electron_mass_mₑ": 6.0, "electron_masses_by_direction_mₑ": {"at 2° from [101]": 2.4, "along b": 22, "at 3° from [10−1]": 35}, "electron_density_of_states_mass_mₑ": 9.0, "effective_density_of_conduction_states_at_300_K_per_cm3": 6.8e+20, "conduction_bottom_at": "Γ", "distance_to_the_next_conduction_band_eV": 0.0, "hole_mass_mₑ": 34, "hole_masses_by_direction_mₑ": {"along b": 16, "at 5° from c": 40, "at 5° from the normal to the bc plane": "over 50"}, "hole_density_of_states_mass_mₑ": 19, "effective_density_of_valence_states_at_300_K_per_cm3": 2.1e+21, "valence_top_at": "zone-boundary point k = (0.5, 0.5, 0)", "distance_to_the_next_valence_band_eV": 0.0}, "ground_state": {"method": "r²SCAN+rVV10", "program": "dft", "energy_above_hull_meV_per_atom": 186, "magnetic_order": "none"}, "notes_on_the_results": {"notes": ["Holes, whose edge lies at the zone-boundary point k = (0.5, 0.5, 0): 16.4 mₑ along b, 40.1 at 5° from c and 280 at 5° from the normal to the bc plane, with a harmonic mean of 33.6. Their density-of-states mass, with all bands and valleys, is 19.1 mₑ. At the edge's own wavevector, the next band lies 0.03 eV lower. Among the states within 0.1 eV of the edge, that vertical distance falls to zero.", "HSE06 puts the valence top at Γ, so the holes' masses may differ from these.", "The remaining notes are on the crystal's structure and ground state.", "Its volume ends 6% smaller than in the measured structure from which it began."], "on_the_method": {"known_error": "We have no test on bands as narrow as its electrons' and holes', whose masses depend strongly on the functional, and whose real carriers often hop as small polarons."}}, "run_times": {"this_property": ["r²SCAN+rVV10 single point with band energies, 7 runs (68 atoms, 16 k-points): from 8 s (bands at 1 k-point) to 1.9 min (bands at 320 k-points) on 16 vCPUs (AMD EPYC), summing to 6.5 min.", "BoltzTraP2, band interpolation and Boltzmann transport (68 atoms, 16 bands, 467 irreducible k-points): 14 s on 4 vCPUs (Intel Xeon).", "Together these used 1.8 vCPU-hours."]}}